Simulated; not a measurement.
{"formula": "Ba2AlNbO6", "space_group": "Fm-3m", "property": "point defect", "of": {"defect": "W on Nb's site"}, "method": {"name": "HSE06 supercell at one k-point, with the atoms held where r²SCAN left them after a search in PBEsol, and corrected for its size", "program": "VASP 6.6.1, with our DFT code for the band gap and the permittivities, and pydefect 0.10.1 for the correction"}, "notes": ["VASP then ran HSE06 on five of the defect's structures and on the perfect cell, with the atoms held. Those are the states that were stable in r²SCAN or might become so, with any other spin that lay lowest in PBEsol but that neither of the two could hold, and the hybrid hasn't tested any other charge. The valence-band top is the perfect cell's highest level, moved by r²SCAN's step from its k-point to the true top, and the gap of 4.5 eV is HSE06's by our DFT code.", "Each charge's spin was chosen at a k-point that splits degenerate levels, and in PBEsol unless another came close there, so a higher one may be the true one. Only the nearest neighbours are listed, so longer bonds may be left out.", "Spin–orbit coupling is left out, though it is strong in the 5d shell of W, so any level or spin that involves that shell is less sure.", "The remaining notes are on the crystal's structure and ground state.", "In a wide-gap oxide of Ti, V, Nb, Ta, Mo or W, the gap in r²SCAN is typically 0 to 15% below the measured edge of absorption, by our tests."], "caution": "Some of these results are doubtful; see the notes after them.", "values": {"host_band_gap_eV": 4.49, "stable_charges": null, "transition_levels": [{"charges": "+1/0", "above_valence_band_eV": 3.46, "below_conduction_band_eV": 1.02}, {"charges": "0/-1", "above_valence_band_eV": 3.96, "below_conduction_band_eV": 0.53}, {"charges": "-1/-2", "above_valence_band_eV": null, "below_conduction_band_eV": null}]}, "structure": {"cell": {"a": 7.976}, "sites": [["Ba", "8c", 0.25, 0.25, 0.25], ["Al", "4a", 0, 0, 0], ["Nb", "4b", 0.5, 0.5, 0.5], ["O", "24e", 0.2476, 0, 0]], "relaxed_in": "r²SCAN", "starting_structure": "a calculated one from the Alexandria database"}, "ground_state": {"method": "r²SCAN", "program": "our DFT code", "energy_above_hull_meV_per_atom": 10, "magnetic_order": "none"}, "notes_on_the_results": {"notes": ["Charges from +1 to −3 were calculated, in a supercell of 60 atoms whose images lie 9.8 Å apart. There, at one mean-value k-point, away from Γ, VASP relaxed 18 defect structures with PBEsol, and then, with r²SCAN, the best at each charge that the defect held. A relaxation stops, often at its first step in the second functional, once it is predicted to gain under 4 meV more in the first or 8 meV in the second, and that gain is counted. One that runs out of steps may have up to 50 meV left. The size correction (after Kumagai and Oba) uses a static permittivity of 28.", "As the Fermi level rises through the gap, the defect's charge seems to go from +1 to 0, then −1, then −2. (+1/0) lies 3.46 eV above the valence-band top and 1.02 eV below the conduction-band bottom. (0/−1) lies 3.96 eV above the valence-band top and 0.53 eV below the conduction-band bottom. (−1/−2) isn't settled, and came out 4.43 eV above the valence-band top and 0.05 eV below the conduction-band bottom.", "At a charge of +1, it has 6 O at 1.94 Å, where Nb had 6 O at 2.01 Å. At a charge of 0, with one unpaired electron and 80% of the atoms' spin on one W, it has 6 O at 1.94 to 2.04 Å, where Nb had 6 O at 2.01 Å. At a charge of −1, with two unpaired electrons and 85% of the atoms' spin on one W, it has 6 O at 2.03 to 2.10 Å, where Nb had 6 O at 2.01 Å. At a charge of −2, with three unpaired electrons and 81% of the atoms' spin on one W, it has 6 O at 2.10 Å, where Nb had 6 O at 2.01 Å.", "At a charge of −2, HSE06 leaves a force of 0.9 eV/Å, net of any in the perfect cell, on an atom, so that state might gain up to some tenths of an eV by relaxing.", "Where W has a partly filled d or f shell, its levels are less sure, since its structures and spins come from semilocal functionals, and a hybrid too can misplace such a shell. At a charge of −3 a state with two unpaired electrons lay lowest in PBEsol, but had some of its charge in a band. So the one that was kept, with no unpaired electrons, may be an excited state, and that charge more stable than it seems. That near the conduction-band bottom, and at so high a charge, (−1/−2) may not lie in the gap at all, given the error of the correction for the cell's size.", "These further numbers aren't settled. A state at a charge of −3 isn't counted, since a carrier is held only weakly or loosely, and a distortion that wasn't calculated might trap it. If it is counted, then by HSE06's own states, at +1, 0, −1, −2 and −3, (−1/−3) lies 0.23 eV below the conduction-band bottom. The energy of so spread an electron depends on the cell. At its one k-point, the perfect crystal's lowest empty level lies 0.00 eV above the conduction-band bottom, and the electron gains up to 0.17 eV by exchange with itself. With the Fermi level at (−1/−2), the uncounted state at a charge of −3 lies 0.35 eV below the two that cross there. That leaves the list of stable charges and the level (−1/−2) unsettled.", "In the study in r²SCAN, the last electron at a charge of −1 is bound hardly more deeply, if at all, than one that traps itself in the perfect crystal, which gains 0.45 eV with its self-interaction avoided. So it may belong or pass to the host, and that charge may not be stable. In such a compound of Nb, HSE06's gap may be too wide as well as too narrow, and the levels' depths err with it."], "on_the_method": {"known_error": "Twenty donors' levels were 0.13 eV from measured ones on average, but the eight deeper than 0.1 eV were 0.3 off and the worst 1.2."}}, "run_times": {"this_property": ["Our DFT code, r²SCAN single point (10 atoms, 4×4×4 k-mesh): 4 s on 4 vCPUs (AMD EPYC).", "Our DFT code, HSE06 single point (10 atoms, 4×4×4 k-mesh): 10 s on 16 vCPUs (AMD EPYC).", "Our DFT code, r²SCAN single point with band energies (10 atoms, 5×5×5 k-mesh, bands at 4 k-points): 6 s on 4 vCPUs (AMD EPYC).", "Our DFT code, r²SCAN DFPT Γ-point phonons, permittivity and Born charges with their ground state (10 atoms, 4×4×4 k-mesh, further k-points of its own for the field's response): 22 s on 4 vCPUs (AMD EPYC).", "pydefect, finite-size charge corrections, 25 runs: 2 to 3 s each on 4 vCPUs, summing to 54 s.", "Its runs, timed or not, include those on the perfect crystal, and the semilocal search for the defect's structures."]}}